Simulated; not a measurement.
{"formula": "Ca2In", "space_group": "Pnma", "property": "plasma frequency and Fermi velocity", "method": {"name": "r²SCAN", "program": "The DFT code and BoltzTraP2 26.3.1", "known_error": "In our tests on 28 metals, its plasma frequencies missed the measured ones by 13% in the median and were mostly too high, most of all in the magnets Fe and FeSn, at 1.7 and 2.6 times the measured."}, "notes": ["BoltzTraP2 interpolated the bands from 665 irreducible k-points. The sums over the Fermi surface are at 300 K, without spin–orbit coupling. The plasma frequency is Drude's, unscreened. All electrons are taken to have one mean free path λ, which isn't calculated. Correlations that make electrons heavier are left out."], "caution": "The crystal's structure or ground state is in some doubt; see the notes after the results.", "structure": {"cell": {"a": 7.24, "b": 5.366, "c": 9.914}, "sites": [["Ca", "4c", 0.0332, 0.25, 0.2008], ["Ca", "4c", 0.1734, 0.25, 0.5663], ["In", "4c", 0.2259, 0.25, 0.8888]], "relaxed_in": "r²SCAN", "starting_structure": "a measured one from the Crystallography Open Database"}, "values": {"plasma_frequency_eV": 1.89, "rms_fermi_velocity_1e5_m_per_s": 2.66, "resistivity_times_mean_free_path_1e-16_ohm_m2": 41.9, "lowest_plasma_frequency_eV": 1.56, "highest_plasma_frequency_eV": 2.14, "resistivity_times_mean_free_path_along_best_axis_1e-16_ohm_m2": 35.4, "resistivity_times_mean_free_path_along_worst_axis_1e-16_ohm_m2": 62.3}, "ground_state": {"method": "r²SCAN", "program": "dft", "energy_above_hull_meV_per_atom": 0, "magnetic_order": "none"}, "notes_on_the_results": {"notes": ["The plasma frequency is 2.14 eV along a, 1.92 along b and 1.56 along c, with a root mean square of 1.89.", "The resistivity times λ is 35.4 × 10⁻¹⁶ Ω m² along b, 36.6 along a and 62.3 along c, with a harmonic mean of 41.9.", "The remaining notes are on the crystal's structure and ground state.", "Learned potentials relaxed some other structures of this formula and put them higher, and DFT didn't calculate them, so one may still be lower."]}, "run_times": {"this_property": ["r²SCAN single point with band energies, 7 runs (12 atoms, 120 k-points): from 6 s (bands at 45 k-points) to 57 s (bands at 665 k-points) on 16 vCPUs (AMD EPYC), summing to 3.3 min.", "BoltzTraP2, band interpolation and Boltzmann transport, 4 runs (12 atoms, 8 bands): from 2 s (45 irreducible k-points) to 3 s (665 irreducible k-points) on 4 vCPUs (Intel Xeon), summing to 9 s.", "Together these used 54 vCPU-minutes."]}}